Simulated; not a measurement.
{"material": "amorphous SiO₂/largely crystalline HfO₂ with an oxide layer of 75% U and 25% Be", "family": "dipole layers between amorphous silica and largely crystalline hafnia", "design": {"dopant": "Be", "codopant": "U", "share": 75}, "added_cations_1e14_per_cm2": {"Be": 1.81, "U": 5.44}, "method": "Learned potentials made this structure. NEP89 quenched the two films, and PET-MAD relaxed them, and then, with every mass set to 25 u, melted the middle of the stack at 5000 K, held it at 3200 K for 4.5 ps, cooled it to 1400 K in 9 ps and then to 100 K, and relaxed it. r²SCAN at 500 eV (PAW, Γ point, dipole correction) then relaxed it for up to 12 steps, towards 0.12 eV/Å. Atoms tagged 0 stayed where the potentials put them, and those tagged 2 moved as one body. The undoped stacks' and crystalline oxides' values were calculated beforehand in the DFT code, with the same PAW files. A threshold shift is the vacuum step of a blank, which is the same stack with a layer of HfO₂, less this stack's.", "check_against_measurements": "This method missed its check: for six elements, differences between mean shifts were 0.32 V off, where 0.25 was allowed and predicting no change gives 0.44. That supports a large change's direction, and not its size. The other quantities are unchecked. No measured shift was compared for Be. No measured shift was compared for U.", "limits": "There is no silicon channel, gate metal or fixed charge, and the layer was put at the interface by hand. The potentials have no explicit long-range electrostatics. PET-MAD's energies favour large dipoles more than r²SCAN's do, so it probably exaggerates differences between layers. The slab's free faces can set its gap. The melt's height is fixed by an assumed volume for each oxide, which the added thickness mostly repeats.", "note": "This is one small glass. Its step scatters from glass to glass by 0.6 to 1.2 V, depending on the layer, so only the mean of many is a prediction. A state's shares are as the DFT code divides it among the atoms, and another division would give other shares.", "zero_of_the_shifts": "The blank only adds HfO₂ to HfO₂, which should shift nothing, yet its vacuum step lies 0.26 ± 0.05 V from that of the stack with no layer, for an unknown cause. So the zero of these shifts is unsure by about that much, and those from the blank were mostly more negative than the measured ones. This layer's mean shift is negative from the blank and positive from the stack with no layer, so the calculation doesn't show which way it moves a threshold.", "threshold_shift_of_all_cells_V": {"mean": -0.044, "standard_error": 0.062, "cells": 123, "mean_from_the_stack_with_no_layer": 0.228}, "r2SCAN": {"vacuum_step_hafnia_less_silica_eV": -0.563, "slab_gap_eV": 0.54, "highest_filled_state_shares": {"Si": 0.0, "O": 0.95, "Hf": 0.05, "U": 0.0, "Be": 0.0}, "lowest_empty_state_shares": {"Si": 0.0, "O": 0.09, "Hf": 0.0, "U": 0.91, "Be": 0.0}, "threshold_shift_V": -0.841, "largest_force_left_eV_per_angstrom": 0.046, "dopants": {"Be": {"effective_coordination_number": 3.21, "oxygen_bond_angstrom": 1.583, "share_of_its_oxygens_on_Si": 0.57, "share_of_its_oxygens_on_Hf": 0.43}, "U": {"effective_coordination_number": 4.0, "oxygen_bond_angstrom": 1.979, "share_of_its_oxygens_on_Si": 0.19, "share_of_its_oxygens_on_Hf": 0.58}}, "Si_O_Si_bridges": 41, "oxygens_on_one_Si": 14, "O_O_bonds": 0}, "structure_from_the_learned_potentials": {"cell_angstrom": [10.5, 10.5, 30.0], "elements": "Si O Si O O Si Si O Si O O O O Si O Si O O O O Si O Si O O Si Si Si O O O O Si O O Si O O O Si O O O Si O Si O O O O O O O Si Si O O O O O O O Si Si Si O Si O O Si O O O Hf O O O Hf Hf O Hf O O O O O O O O O O Hf O O O Hf O O O Hf O O O O O Hf O O O Hf O Hf O Hf Hf O Hf O O O O O Hf Hf O Hf Hf O O O Hf O Hf Hf O O Hf O O O Hf O Hf Hf U O O Be Be O U O U U O O O U O O O O U O O O O O O O O O", "tags": "0000110001101111111110100001111010101101010011010100110011100000000011001221112122121221222111111121221122212212212212111222111122122112212221111111111111111111111111111111", "positions_angstrom": [[4.75, 7.036, 8.722], [2.42, 5.132, 5.976], [0.911, 1.338, 6.24], [9.968, 1.146, 5.472], [8.183, 10.393, 11.836], [7.222, 5.56, 9.354], [4.015, 5.354, 6.353], [6.361, 6.863, 8.932], [9.177, 10.267, 5.904], [10.06, 7.538, 9.698], [1.667, 2.545, 13.097], [8.077, 5.046, 8.074], [2.686, 4.737, 13.607], [4.064, 0.452, 11.151], [6.253, 4.434, 10.067], [9.27, 10.35, 13.047], [2.252, 4.307, 10.776], [10.315, 6.402, 12.079], [4.627, 0.89, 9.685], [1.928, 8.785, 9.776], [1.513, 4.784, 9.459], [4.184, 5.686, 7.962], [3.046, 8.151, 10.796], [8.884, 2.545, 8.186], [4.571, 6.675, 5.565], [6.017, 2.934, 6.328], [1.333, 4.062, 6.569], [5.447, 3.031, 14.996], [0.214, 0.283, 12.44], [4.223, 3.294, 12.021], [3.979, 9.349, 11.253], [9.097, 10.41, 7.544], [9.391, 4.562, 15.486], [2.568, 8.235, 5.584], [2.53, 1.014, 11.211], [8.727, 3.839, 7.213], [2.406, 0.078, 13.685], [7.078, 1.23, 9.789], [7.56, 3.459, 6.124], [9.777, 6.182, 10.596], [10.188, 4.301, 6.576], [6.532, 2.542, 13.758], [1.618, 2.688, 5.734], [0.97, 7.788, 8.937], [1.763, 6.354, 8.999], [8.253, 1.17, 10.855], [4.386, 8.223, 7.661], [8.202, 2.494, 11.867], [6.209, 0.022, 7.58], [9.635, 0.968, 10.017], [0.701, 8.116, 7.402], [10.209, 9.089, 5.384], [7.24, 3.91, 20.941], [1.65, 1.001, 12.57], [6.171, 10.5, 5.95], [0.667, 1.459, 7.84], [8.167, 5.952, 10.623], [1.965, 7.851, 18.277], [4.083, 7.135, 10.13], [5.818, 1.536, 5.489], [7.659, 10.104, 5.374], [1.819, 3.884, 8.091], [4.148, 8.184, 6.038], [5.887, 1.155, 8.69], [1.2, 8.951, 6.098], [4.926, 4.071, 5.936], [9.696, 1.158, 8.43], [5.078, 9.391, 5.449], [10.403, 4.872, 9.835], [8.156, 2.446, 13.538], [1.77, 10.483, 6.11], [5.759, 2.565, 7.899], [1.814, 2.744, 18.938], [4.424, 2.61, 24.201], [0.423, 9.613, 22.613], [1.343, 10.418, 18.684], [1.298, 7.156, 14.127], [7.846, 8.165, 19.191], [7.09, 7.859, 23.098], [9.526, 9.383, 18.953], [4.426, 6.108, 24.2], [3.28, 0.86, 24.623], [9.498, 6.913, 19.8], [5.722, 7.858, 24.571], [1.767, 0.655, 21.023], [0.426, 6.112, 22.613], [5.674, 9.612, 22.615], [5.876, 0.101, 15.585], [0.471, 4.359, 24.568], [8.2, 2.609, 22.81], [8.202, 6.11, 22.808], [0.161, 3.44, 17.847], [4.464, 7.996, 20.299], [9.221, 8.917, 13.706], [0.874, 1.838, 16.433], [3.227, 4.199, 18.566], [6.976, 1.007, 21.05], [4.386, 0.987, 20.854], [8.53, 4.36, 24.621], [0.444, 9.728, 20.424], [5.671, 2.611, 22.614], [3.282, 7.86, 24.622], [8.791, 3.783, 14.154], [1.326, 7.909, 20.928], [0.42, 2.608, 22.61], [9.675, 2.608, 24.198], [3.279, 4.36, 24.626], [4.577, 4.382, 20.395], [5.721, 4.359, 24.57], [9.678, 9.609, 24.201], [8.417, 0.473, 16.757], [9.675, 6.108, 24.198], [0.474, 0.861, 24.57], [10.15, 7.726, 14.947], [1.838, 4.36, 23.097], [2.952, 9.611, 22.811], [6.718, 0.995, 17.362], [5.674, 6.109, 22.613], [0.087, 9.011, 16.287], [5.147, 6.062, 12.332], [1.872, 4.754, 20.887], [8.532, 0.862, 24.625], [4.426, 9.61, 24.2], [7.088, 0.86, 23.1], [0.52, 4.318, 15.56], [5.406, 9.762, 20.438], [10.301, 0.148, 17.338], [4.485, 8.123, 14.08], [2.949, 2.611, 22.812], [2.953, 6.109, 22.811], [5.557, 2.624, 20.407], [5.722, 0.861, 24.572], [1.838, 0.859, 23.096], [5.403, 6.251, 20.226], [9.076, 6.136, 15.379], [8.2, 9.61, 22.817], [1.84, 7.86, 23.097], [9.568, 0.746, 20.965], [8.531, 7.857, 24.624], [0.473, 7.861, 24.569], [7.088, 4.36, 23.097], [9.712, 1.808, 18.622], [2.025, 3.026, 15.221], [2.88, 1.072, 19.396], [3.655, 8.078, 17.732], [4.07, 10.032, 18.805], [5.322, 8.139, 17.105], [1.095, 6.92, 12.616], [2.577, 3.723, 12.158], [1.22, 5.17, 18.361], [5.816, 4.307, 12.112], [6.83, 6.501, 18.907], [3.585, 6.428, 14.083], [8.701, 2.365, 20.4], [2.429, 7.331, 12.015], [3.258, 6.636, 15.958], [4.036, 2.184, 14.824], [4.283, 10.398, 14.495], [3.071, 3.888, 16.615], [3.341, 9.784, 16.047], [4.065, 6.06, 18.64], [4.881, 0.691, 12.554], [0.538, 5.933, 20.258], [6.998, 8.137, 20.951], [8.942, 3.92, 16.882], [4.34, 2.446, 18.722], [6.167, 2.689, 16.358], [8.857, 1.094, 14.041], [5.285, 4.545, 14.387], [9.842, 4.047, 19.804], [6.703, 9.83, 18.815], [7.036, 2.251, 18.948]]}, "structure_after_r2SCAN": {"cell_angstrom": [10.5, 10.5, 30.0], "elements": "Si O Si O O Si Si O Si O O O O Si O Si O O O O Si O Si O O Si Si Si O O O O Si O O Si O O O Si O O O Si O Si O O O O O O O Si Si O O O O O O O Si Si Si O Si O O Si O O O Hf O O O Hf Hf O Hf O O O O O O O O O O Hf O O O Hf O O O Hf O O O O O Hf O O O Hf O Hf O Hf Hf O Hf O O O O O Hf Hf O Hf Hf O O O Hf O Hf Hf O O Hf O O O Hf O Hf Hf U O O Be Be O U O U U O O O U O O O O U O O O O O O O O O", "tags": "0000110001101111111110100001111010101101010011010100110011100000000011001221112122121221222111111121221122212212212212111222111122122112212221111111111111111111111111111111", "positions_angstrom": [[4.75, 7.036, 8.722], [2.42, 5.132, 5.976], [0.911, 1.338, 6.24], [9.968, 1.146, 5.472], [8.212, 10.536, 11.901], [7.232, 5.572, 9.344], [4.015, 5.354, 6.353], [6.361, 6.863, 8.932], [9.177, 10.267, 5.904], [10.059, 7.52, 9.695], [1.792, 2.768, 13.035], [8.077, 5.046, 8.074], [2.772, 4.955, 13.555], [4.072, 0.509, 11.119], [6.232, 4.492, 10.089], [9.354, 10.557, 13.061], [2.32, 4.358, 10.741], [10.351, 6.41, 12.092], [4.607, 0.853, 9.629], [1.911, 8.805, 9.772], [1.533, 4.799, 9.444], [4.184, 5.686, 7.962], [3.039, 8.206, 10.793], [8.884, 2.545, 8.186], [4.571, 6.675, 5.565], [6.017, 2.934, 6.328], [1.333, 4.062, 6.569], [5.574, 3.26, 14.965], [0.267, 0.548, 12.43], [4.405, 3.577, 12.024], [3.926, 9.419, 11.299], [9.097, 10.41, 7.544], [9.533, 4.782, 15.416], [2.568, 8.235, 5.584], [2.573, 1.137, 11.192], [8.727, 3.839, 7.213], [2.469, 0.342, 13.73], [7.056, 1.267, 9.815], [7.56, 3.459, 6.124], [9.803, 6.179, 10.616], [10.188, 4.301, 6.576], [6.611, 2.746, 13.702], [1.618, 2.688, 5.734], [0.97, 7.788, 8.937], [1.77, 6.365, 8.983], [8.256, 1.262, 10.855], [4.386, 8.223, 7.661], [8.26, 2.634, 11.821], [6.209, 0.022, 7.58], [9.624, 0.99, 10.016], [0.701, 8.116, 7.402], [10.209, 9.089, 5.384], [7.563, 4.289, 20.846], [1.726, 1.212, 12.566], [6.171, 10.5, 5.95], [0.667, 1.459, 7.84], [8.178, 5.932, 10.634], [2.221, 8.098, 18.361], [4.09, 7.209, 10.124], [5.818, 1.536, 5.489], [7.659, 10.104, 5.374], [1.819, 3.884, 8.091], [4.148, 8.184, 6.038], [5.887, 1.155, 8.69], [1.2, 8.951, 6.098], [4.926, 4.071, 5.936], [9.696, 1.158, 8.43], [5.078, 9.391, 5.449], [10.426, 4.872, 9.85], [8.245, 2.641, 13.497], [1.77, 10.483, 6.11], [5.759, 2.565, 7.899], [2.105, 3.092, 18.871], [4.757, 2.994, 24.127], [0.757, 9.998, 22.538], [1.633, 10.759, 18.601], [1.374, 7.314, 14.149], [8.161, 8.51, 19.127], [7.423, 8.244, 23.024], [9.781, 9.825, 18.979], [4.76, 6.493, 24.126], [3.614, 1.245, 24.548], [9.857, 7.296, 19.608], [6.056, 8.243, 24.496], [2.094, 1.021, 20.941], [0.759, 6.496, 22.538], [6.008, 9.997, 22.54], [6.001, 0.423, 15.519], [0.804, 4.744, 24.493], [8.533, 2.994, 22.735], [8.536, 6.495, 22.733], [0.439, 3.787, 17.813], [4.772, 8.328, 20.195], [9.396, 9.127, 13.726], [1.08, 2.134, 16.392], [3.526, 4.535, 18.497], [7.308, 1.386, 20.971], [4.705, 1.334, 20.766], [8.864, 4.745, 24.546], [0.753, 10.118, 20.388], [6.005, 2.996, 22.54], [3.615, 8.245, 24.548], [8.855, 3.993, 14.109], [1.624, 8.298, 20.877], [0.754, 2.993, 22.536], [10.009, 2.993, 24.123], [3.613, 4.745, 24.551], [4.898, 4.732, 20.328], [6.055, 4.743, 24.496], [10.012, 9.994, 24.126], [8.633, 0.852, 16.744], [10.008, 6.493, 24.123], [0.807, 1.246, 24.495], [10.26, 7.954, 15.011], [2.172, 4.745, 23.022], [3.285, 9.995, 22.736], [6.915, 1.299, 17.338], [6.008, 6.494, 22.539], [0.159, 9.222, 16.376], [5.312, 6.288, 12.278], [2.263, 5.202, 20.739], [8.866, 1.246, 24.551], [4.759, 9.995, 24.125], [7.422, 1.245, 23.025], [0.664, 4.584, 15.388], [5.716, 10.101, 20.378], [10.521, 0.46, 17.329], [4.486, 8.356, 13.966], [3.282, 2.995, 22.738], [3.286, 6.494, 22.736], [5.861, 2.973, 20.343], [6.055, 1.246, 24.498], [2.172, 1.244, 23.021], [5.743, 6.581, 20.154], [9.164, 6.351, 15.307], [8.534, 9.995, 22.742], [2.174, 8.244, 23.022], [9.893, 1.16, 20.973], [8.865, 8.242, 24.55], [0.806, 8.246, 24.494], [7.421, 4.744, 23.022], [10.0, 2.155, 18.621], [2.191, 3.299, 15.159], [3.178, 1.411, 19.306], [3.904, 8.387, 17.756], [4.406, 10.398, 18.7], [5.539, 8.461, 17.045], [1.11, 6.962, 12.656], [2.675, 3.893, 12.144], [1.5, 5.524, 18.236], [6.003, 4.562, 12.153], [7.16, 6.844, 18.836], [3.62, 6.664, 14.064], [9.011, 2.748, 20.353], [2.445, 7.351, 12.008], [3.424, 6.95, 15.926], [4.177, 2.417, 14.766], [4.411, 10.63, 14.449], [3.239, 4.191, 16.53], [3.494, 10.098, 16.011], [4.421, 6.368, 18.535], [4.949, 0.827, 12.467], [0.898, 6.348, 20.127], [7.32, 8.495, 20.875], [9.186, 4.17, 16.849], [4.635, 2.802, 18.643], [6.334, 3.0, 16.311], [8.919, 1.298, 14.044], [5.402, 4.782, 14.327], [10.183, 4.452, 19.739], [6.99, 10.15, 18.747], [7.322, 2.578, 18.873]]}, "run_times": ["melt and quench of 2 cells with the learned potential PET-MAD, 64 runs (172 atoms): 2,895 to 4,950 s each on 4 vCPUs (AMD EPYC, Intel Xeon).", "r²SCAN relaxation, 128 runs (172 atoms): 465 to 4,455 s each on 16 vCPUs (AMD EPYC, Intel Xeon).", "HSE06 single point, 4 runs (172 atoms): 569 to 924 s each on 16 vCPUs (AMD EPYC)."]}